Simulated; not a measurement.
{"formula": "CuSbSe2", "space_group": "R3m", "property": "electric field gradients and quadrupole couplings", "method": {"name": "r²SCAN+rVV10", "program": "dft", "known_error": "In our tests on 74 crystals, 83 quadrupole couplings of various elements lay typically 10% from the measured ones, and within 25% four times in five, though small ones can be far off."}, "notes": ["The gradients are for atoms at rest. Vzz is the tensor's principal value of largest size. A coupling is the size of eQVzz/h, for the isotope's tabulated quadrupole moment Q (Stone, IAEA, INDC(NDS)-0833, 2021). A site's number counts its element's sites in the structure's order.", "Spin–orbit coupling is left out, which can move the gradients at and beside Sb. In our tests it moved some heavy elements' by next to nothing, and Bi's in Bi₂Se₃ by over half.", "The remaining notes are on the crystal's structure and ground state.", "r²SCAN+rVV10 puts Cu's and Ag's filled d levels too high, so such a compound's gap is typically 0.6 to 1.1 eV too narrow, and can close."], "caution": "Some of these results are doubtful; see the notes after them.", "structure": {"cell": {"a": 3.944, "c": 20.765}, "sites": [["Cu", "3a", 0, 0, 0], ["Sb", "3a", 0, 0, 0.2402], ["Se", "3a", 0, 0, 0.4955], ["Se", "3a", 0, 0, 0.6907]], "relaxed_in": "r²SCAN+rVV10", "starting_structure": "a calculated one from the Alexandria database"}, "values": {"sites": {"Cu": {"Vzz_1e21_V_per_m2": 10.1, "asymmetry": 0.0, "Vzz_axis": "along c", "isotope": "63Cu", "quadrupole_coupling_size_MHz": 53.5, "highest_NQR_line_MHz": 26.7}, "Sb": {"Vzz_1e21_V_per_m2": 0.04, "asymmetry": 0.0, "isotope": "121Sb", "quadrupole_coupling_size_MHz": 0.563, "highest_NQR_line_MHz": 0.169}, "Se1": {"Vzz_1e21_V_per_m2": -5.05, "asymmetry": 0.0}, "Se2": {"Vzz_1e21_V_per_m2": 1.61, "asymmetry": 0.0}}}, "ground_state": {"method": "r²SCAN+rVV10", "program": "dft", "energy_above_hull_meV_per_atom": 131, "magnetic_order": "none"}, "notes_on_the_results": {"notes": ["By Löwdin's projections, Cu's d orbitals hold 9.69 electrons, and dxy + dx²−y² − (dxz + dyz)/2 − dz² is −0.01, with z along the axis of Vzz. These counts move charge from anions to cations, so they compare only between sites with like neighbours, and to about 0.03 electron. A positive imbalance makes Vzz more positive, but uneven p orbitals, which aren't counted, often outweigh it.", "At Sb, Se1 and Se2, a coarser mesh of k-points may change the gradient by up to a quarter, or by 0.04 × 10²¹ V/m² where it is small.", "The remaining notes are on the crystal's structure and ground state.", "The crystal lies 131 meV per atom above another structure of this formula, one from the Materials Project in space group Pnma."]}, "run_times": {"this_property": ["r²SCAN+rVV10 single point with electric field gradients, 2 runs (4 atoms): 16 s (10,976 k-points) and 16 s (4,624 k-points) on 16 vCPUs.", "r²SCAN+rVV10 single point (4 atoms, 2,704 k-points): 60 s on 4 vCPUs (Intel Xeon).", "Together these used 13 vCPU-minutes."]}}